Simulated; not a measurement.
{"formula": "ScMgZr2N", "space_group": "P4/mmm", "property": "Bader charges", "method": {"name": "r²SCAN, with Bader's analysis of the density", "program": "our DFT code", "known_error": "In our tests on over 100 crystals, our DFT code's and VASP's mean charges of an element differed by 0.01 e in the median, and by about 0.3 e at most, in perchlorates, where our DFT code's match a calculation with all the electrons."}, "notes": ["A Bader charge is not an oxidation state: in a salt it's usually smaller, and in an alloy it also counts how the atoms share the space.", "Our own script averages the atoms' charges, and gives any maximum of the density on a bond between two like atoms of a non-metal or metalloid to those atoms.", "Electrons between the atoms, as in an electride, count as an atom's unless the density has a maximum there."], "structure": {"cell": {"a": 4.52, "c": 4.484}, "sites": [["Sc", "1a", 0, 0, 0], ["Mg", "1c", 0.5, 0.5, 0], ["Zr", "2e", 0, 0.5, 0.5], ["N", "1b", 0, 0, 0.5]], "relaxed_in": "r²SCAN", "starting_structure": "a calculated one from the Alexandria database"}, "values": {"mean_charges_e": {"Sc": 1.26, "Mg": 1.34, "Zr": -0.21, "N": -2.17}, "mean_basin_volumes_Å3": {"Sc": 13.4, "Mg": 7.4, "Zr": 28.3, "N": 14.1}}, "ground_state": {"method": "r²SCAN", "program": "our DFT code", "energy_above_hull_meV_per_atom": 41, "magnetic_order": "none"}, "run_times": {"this_property": ["Our DFT code, r²SCAN single point with Bader charges (5 atoms, 972 k-points): 16 s on 4 vCPUs (AMD EPYC)."]}}